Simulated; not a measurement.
{"formula": "CsRbSiOSeS", "space_group": "C2/m", "property": "effective masses", "method": {"name": "r²SCAN+rVV10 without spin–orbit coupling or phonons, as the bare bands' conductivity masses, averaged over each edge's carriers at 300 K", "program": "The DFT code and BoltzTraP2 26.3.1", "known_error": "We have no test on bands as narrow as its holes', whose masses depend strongly on the functional, and whose real carriers often hop as small polarons, while in our tests the electrons' masses of 12 semiconductors were 8% off HSE06's."}, "notes": ["A carrier's mass is the harmonic mean over directions.", "The distance to the next band is the least at one k-point, among the states within 0.1 eV of the edge.", "Coordinates of k are in the reciprocal axes of the conventional cell.", "The remaining notes are on the crystal's structure and ground state.", "The gap in r²SCAN+rVV10 is typically 20 to 30% too narrow, by our tests."], "caution": "Some of these results are doubtful; see the notes after them.", "structure": {"cell": {"a": 14.121, "b": 6.905, "c": 9.563, "beta": 129.8}, "sites": [["Cs", "4i", 0.0654, 0, 0.3009], ["Rb", "4i", 0.3207, 0, 0.2191], ["Si", "4i", 0.4019, 0, 0.8447], ["O", "4g", 0, 0.3278, 0], ["Se", "4i", 0.2215, 0, 0.7848], ["S", "4i", 0.39, 0, 0.6177]], "relaxed_in": "r²SCAN+rVV10", "starting_structure": "a calculated one from the Open Quantum Materials Database"}, "values": {"electron_mass_mₑ": 0.38, "electron_masses_by_direction_mₑ": {"at 9° from a": 0.3, "at 9° from the normal to the ab plane": 0.4, "along b": 0.53}, "electron_density_of_states_mass_mₑ": 0.39, "effective_density_of_conduction_states_at_300_K_per_cm3": 6e+18, "conduction_bottom_at": "Γ", "distance_to_the_next_conduction_band_eV": 1.06, "hole_mass_mₑ": 7.5, "hole_masses_by_direction_mₑ": {"at 10° from [10−1]": 6.4, "at 17° from [101]": 8.2, "along b": 8.3}, "hole_density_of_states_mass_mₑ": 12, "effective_density_of_valence_states_at_300_K_per_cm3": 1e+21, "valence_top_at": "zone-boundary point k = (1, 0, −0.5)", "distance_to_the_next_valence_band_eV": 0.0}, "ground_state": {"method": "r²SCAN+rVV10", "program": "dft", "energy_above_hull_meV_per_atom": 61, "magnetic_order": "none"}, "notes_on_the_results": {"notes": ["Two bands meet at the valence top, to within 5 meV.", "A check of the slopes at some points suggests that the interpolation makes the holes about 9% too heavy."]}, "run_times": {"this_property": ["r²SCAN+rVV10 single point with band energies, 6 runs (12 atoms, 36 k-points): from 10 s (bands at 257 k-points) to 32 s (bands at 291 k-points) on 16 vCPUs (Intel Xeon), summing to 1.9 min.", "r²SCAN+rVV10 single point with band energies (12 atoms, 36 k-points, bands at 1 k-point): 11 s on 4 vCPUs (Intel Xeon).", "BoltzTraP2, band interpolation and Boltzmann transport (12 atoms, 6 bands, 654 irreducible k-points): 21 s on 4 vCPUs (Intel Xeon).", "Together these used 33 vCPU-minutes."]}}